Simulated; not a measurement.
{"property": "adsorption energy", "adsorbate": "WCl6", "adsorbate_name": "tungsten hexachloride", "adsorbate_formula": "Cl6W", "surface": "bare Cu(111)", "series": ["Adsorption of compounds of W on bare Cu(111), changing the ligands", "Adsorption of WCl6 on the close-packed faces of bare metals, changing the metal", "Adsorption of WCl6 on the metals, nitrides and oxides that meet in selective deposition, changing the surface"], "definition": "The energy of the slab with one adsorbate, less those of the relaxed clean slab and the free adsorbate, so that a negative one means binding. It has no zero-point, thermal or spin–orbit term.", "method": "Plane-wave PAW DFT, with a dipole correction and Gaussian smearing of 0.2 eV, extrapolated to none. r²SCAN+rVV10 relaxed the slabs at a cutoff of 570 eV with a shifted 2×2 mesh, and their energies are single points with a shifted 4×4 mesh. rev-vdW-DF2 and vdW-DF2 each relaxed the lowest structure and its references again, with no search of its own (so a looser form may be lower in it) and with the slab scaled to its own lattice, at 510 eV (570 for vdW-DF2). The free adsorbate is in a box, at Γ with 0.01 eV of smearing. The DFT code's cutoffs are the middle of a smooth edge, and its single points have its search for lower electronic states. Its runs with the adsorbate are spin-polarised, with a free moment.", "slab": "The slab was cut from the bulk crystal, with 4 atomic layers. The lowest 2 are held at the bulk's places. Its cell has 64 Cu, and one adsorbate on one side, which is 1.14 per nm².", "search": "The learned potential PET-MAD with D3 and another learned potential proposed poses from 240 starts and 48 further moves. DFT took a few steps in 10 trials, and went on to relax 4. The search was for the whole molecule, and didn't look for its reactions, whose products may lie much lower. Starts were put in contact, so a barrier may lie between the gas and a structure here.", "known_errors": "Against 16 measured energies of NH₃ and small organic molecules on Cu, Ag, Au and Pt, r²SCAN+rVV10 failed our check. It missed them by 0.22 eV on average (31% of their mean), always binding too strongly, and changes between like cases by 0.22 eV (42%). The other methods' errors in the energies were 11% in rev-vdW-DF2, 34% in vdW-DF2 and 55% in RPBE (4 cases). None of those adsorbates had Cl or W. Against the RPA on its own structures, on Cu, Ru, Mo and TiN, r²SCAN+rVV10 bound molecules more strongly by 0.42 eV on average (44%, in 38 cases), and atoms and radicals by 0.45 eV (12%, in 17). rev-vdW-DF2 did so by 21% and 13%. In 70 random cases, two searches that were at least as thorough as this one differed by over 0.05 eV in five (by up to 1.2 eV, or about 50%), and in a sixth only one of them found a minimum with the molecule whole. So a lower structure is missed in a few per cent or more. In 25 cases, 1.3 to 2 times the area moved the energy by 0.02 eV on average (1%), and 0.19 at most. On ten metallic faces two more held layers moved CO's and O's energies by 0.06 eV on average (2%), and by 0.13 at most.", "adsorption_energy_eV": {"r²SCAN+rVV10": -2.4, "rev-vdW-DF2": -1.79, "vdW-DF2": -1.46}, "log10_of_the_desorption_rate_per_s": {"about": "Only an estimate, which takes the binding energy for the barrier. Its prefactor of 1e16 per second is assumed, and could be off by two or three powers of ten. Each 0.1 eV of error in the energy is about another, and r²SCAN+rVV10 mostly binds too strongly, so the true rate is probably higher, and may lie outside the range. A reaction may come first.", "150 °C": {"r²SCAN+rVV10": -13, "range_over_the_functionals": [-13, -1]}, "300 °C": {"r²SCAN+rVV10": -5, "range_over_the_functionals": [-5, 3]}}, "in_r²SCAN+rVV10": {"geometry": {"about": "A bond here is a distance within 0.4 Å of the sum of two covalent radii, or 0.3 Å with H.", "binding": "3 of its Cl are each bonded to 1 Cu of the surface.", "bonds_to_the_surface": {"adsorbate Cl (which had bonds to 1 W) to surface Cu": {"ang": [2.3, 2.3, 2.31], "bond_index_ICOBI": [0.18, 0.18, 0.17]}}, "height_of_its_lowest_Cl_over_the_outermost_Cu_ang": 2.3, "its_most_changed_bonds_free_and_adsorbed_ang": {"W–Cl": [[2.291, 2.471], [2.291, 2.471], [2.291, 2.451], [2.291, 2.26]]}, "largest_move_in_the_slab_but_for_H_ang": {"Cu": 0.06}, "shortest_distance_to_its_periodic_images_ang": 6.61}, "parts_of_the_energy_eV": {"straining_the_slab": 0.06, "straining_the_adsorbate": 0.61, "joining_the_two_in_those_shapes": -3.07}, "rVV10's_term_within_the_whole_eV": -0.61, "bader_charges_e": {"net_on_the_adsorbate's_atoms": -0.94, "at_its_closest_bonds_before_and_after": {"adsorbate Cl (which had bonds to 1 W)": [-0.42, -0.57], "surface Cu": [-0.03, 0.14]}}, "dipole_of_the_free_adsorbate_debye": 0.0, "work_function_clean_and_covered_eV": [4.93, 5.83], "d_band_centre_of_the_clean_site_from_the_fermi_level_eV": {"Cu": -2.6}, "moments_muB": {"free_adsorbate": 0.0, "clean_slab": 0.0, "slab_with_the_adsorbate": 1.43, "of_which_on_the_adsorbate_by_hirshfeld": 1.43}, "other_relaxed_structures": [{"binding": "2 of its Cl are each bonded to 3 Cu of the surface; 2 of its Cl are each bonded to 1 Cu of the surface.", "closest_bonds": ["adsorbate Cl (which had bonds to 1 W) to surface Cu, 2.30 Å", "adsorbate Cl (which had bonds to 1 W) to surface Cu, 2.31 Å"], "spin": "Unlike the main structure, this one was calculated without spin, and wasn't tested for a magnetic state."}, {"binding": "3 of its Cl are each bonded to 2 Cu of the surface.", "closest_bonds": ["adsorbate Cl (which had bonds to 1 W) to surface Cu, 2.48 Å", "adsorbate Cl (which had bonds to 1 W) to surface Cu, 2.48 Å"], "spin": "Unlike the main structure, this one was calculated without spin, and wasn't tested for a magnetic state."}, {"binding": "2 of its Cl are each bonded to 2 Cu of the surface; 2 of its Cl are each bonded to 1 Cu of the surface; its W is bonded to 1 Cu of the surface.", "closest_bonds": ["adsorbate Cl (which had bonds to 1 W) to surface Cu, 2.34 Å", "adsorbate Cl (which had bonds to 1 W) to surface Cu, 2.35 Å"], "spin": "Unlike the main structure, this one was calculated without spin, and wasn't tested for a magnetic state.", "energy_from_the_same_zero_eV": -2.04}], "structure": {"about": "In Å, from the slab's nearest atom, with z along the outward normal.", "cell_ang": [[10.07, 0.0, 0.0], [-5.035, 8.721, 0.0], [0.0, 0.0, 27.0]], "adsorbate": ["W 0.02 1.47 3.77", "Cl 1.66 2.52 2.25", "Cl -1.64 0.52 5.00", "Cl 0.00 3.38 4.99", "Cl 1.76 0.47 4.81", "Cl -1.66 2.43 2.27", "Cl -0.06 -0.48 2.25"], "nearest_atoms_of_the_slab": ["Cu 0.00 0.00 0.00", "Cu 1.28 2.22 0.00", "Cu -1.29 2.22 0.00", "Cu 2.52 4.41 -0.07", "Cu -1.28 -2.17 -0.07", "Cu 1.27 -2.17 -0.07", "Cu 3.80 2.20 -0.07", "Cu -3.81 2.20 -0.07", "Cu -2.53 4.41 -0.07", "Cu -0.01 4.42 -0.07", "Cu -2.55 0.01 -0.07", "Cu 2.54 0.01 -0.07"]}}, "as_the_other_functionals_relaxed_it": {"rev-vdW-DF2": {"lattice_longer_by_percent": 1.3, "bond_from_its_Cl_to_Cu_ang": 2.35}, "vdW-DF2": {"lattice_longer_by_percent": 5.4, "bond_from_its_Cl_to_Cu_ang": 2.48}}, "orbital_levels_from_the_vacuum_eV": {"about": "An empty level within 1.2 eV of the vacuum is left out.", "r²SCAN+rVV10": {"free_adsorbate": {"highest_filled": -8.13, "lowest_empty": -5.73}}}, "runs_below": "They are those on the slab with its adsorbate, and any that ran out of memory. The references' had like inputs, and are left out with their warnings. The first steps were stopped after six on purpose, which the DFT code can call a failure.", "run_times": ["relaxations with a learned potential, and not DFT (71 atoms): 24 s on one shared H100.", "search for poses with the learned potential PET-MAD-S 1.6.0 and D3 (71 atoms): 727 s on 16 vCPUs (AMD EPYC).", "r²SCAN+rVV10 first steps from several poses in the DFT code, 3 runs (71 atoms): 354 to 783 s each on 8 vCPUs (AMD EPYC).", "r²SCAN+rVV10 relaxation, 3 runs (71 atoms): 69 to 952 s each on 8 vCPUs (AMD EPYC).", "r²SCAN+rVV10 single point, 2 runs (71 atoms): 824 to 854 s each on 32 vCPUs (AMD EPYC).", "r²SCAN+rVV10 single point, 3 runs (71 atoms): 295 to 573 s each on 16 vCPUs (AMD EPYC, Intel Xeon).", "rev-vdW-DF2 relaxation (71 atoms): 197 s on 8 vCPUs (AMD EPYC).", "rev-vdW-DF2 single point (71 atoms): 173 s on 32 vCPUs (AMD EPYC).", "vdW-DF2 relaxation (71 atoms): 413 s on 8 vCPUs (AMD EPYC).", "vdW-DF2 single point (71 atoms): 240 s on 32 vCPUs (AMD EPYC)."]}